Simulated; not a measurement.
{"material": "amorphous SiO₂/largely crystalline HfO₂ with an oxide layer of 75% B and 25% Lu", "family": "dipole layers between amorphous silica and largely crystalline hafnia", "design": {"dopant": "Lu", "codopant": "B", "share": 75}, "added_cations_1e14_per_cm2": {"B": 5.44, "Lu": 1.81}, "method": "Learned potentials made this structure. NEP89 quenched the two films, and PET-MAD relaxed them, and then, with every mass set to 25 u, melted the middle of the stack at 5000 K, held it at 3200 K for 4.5 ps, cooled it to 1400 K in 9 ps and then to 100 K, and relaxed it. r²SCAN at 500 eV (PAW, Γ point, dipole correction) then relaxed it for up to 12 steps, towards 0.12 eV/Å. Atoms tagged 0 stayed where the potentials put them, and those tagged 2 moved as one body. The undoped stacks' and crystalline oxides' values were calculated beforehand in the DFT code, with the same PAW files. A threshold shift is the vacuum step of a blank, which is the same stack with a layer of HfO₂, less this stack's.", "check_against_measurements": "This method missed its check: for six elements, differences between mean shifts were 0.32 V off, where 0.25 was allowed and predicting no change gives 0.44. That supports a large change's direction, and not its size. The other quantities are unchecked. No measured shift was compared for B. No measured shift was compared for Lu.", "limits": "There is no silicon channel, gate metal or fixed charge, and the layer was put at the interface by hand. The potentials have no explicit long-range electrostatics. PET-MAD's energies favour large dipoles more than r²SCAN's do, so it probably exaggerates differences between layers. The slab's free faces can set its gap. The melt's height is fixed by an assumed volume for each oxide, which the added thickness mostly repeats.", "note": "This is one small glass. Its step scatters from glass to glass by 0.6 to 1.2 V, depending on the layer, so only the mean of many is a prediction. A state's shares are as the DFT code divides it among the atoms, and another division would give other shares.", "zero_of_the_shifts": "The blank only adds HfO₂ to HfO₂, which should shift nothing, yet its vacuum step lies 0.26 ± 0.05 V from that of the stack with no layer, for an unknown cause. So the zero of these shifts is unsure by about that much, and those from the blank were mostly more negative than the measured ones. This layer's mean shift is negative from the blank and positive from the stack with no layer, so the calculation doesn't show which way it moves a threshold.", "threshold_shift_of_all_cells_V": {"mean": -0.133, "standard_error": 0.079, "cells": 128, "mean_from_the_stack_with_no_layer": 0.132}, "r2SCAN": {"vacuum_step_hafnia_less_silica_eV": -0.416, "slab_gap_eV": 4.133, "highest_filled_state_shares": {"O": 0.95, "Si": 0.0, "Hf": 0.05, "B": 0.0, "Lu": 0.0}, "lowest_empty_state_shares": {"O": 0.43, "Si": 0.01, "Hf": 0.56, "B": 0.0, "Lu": 0.0}, "threshold_shift_V": -1.046, "largest_force_left_eV_per_angstrom": 0.699, "dopants": {"B": {"effective_coordination_number": 2.95, "oxygen_bond_angstrom": 1.371, "share_of_its_oxygens_on_Si": 0.5, "share_of_its_oxygens_on_Hf": 0.44}, "Lu": {"effective_coordination_number": 5.03, "oxygen_bond_angstrom": 2.205, "share_of_its_oxygens_on_Si": 0.67, "share_of_its_oxygens_on_Hf": 0.33}}, "Si_O_Si_bridges": 39, "oxygens_on_one_Si": 18, "O_O_bonds": 0}, "structure_from_the_learned_potentials": {"cell_angstrom": [10.5, 10.5, 29.0], "elements": "O Si O O O O O O O O O O O Si Si Si O O Si Si O O O O Si Si O Si Si O Si O Si O O O O Si O Si Si O O O Si O O O O O Si O O O O O O O Si O Si O Si O O Si Si Si Si O O O Hf O O Hf Hf O O O O O O O O O O O O Hf O O O Hf O Hf O O O O O O Hf O Hf O O Hf Hf Hf O O Hf O O O Hf Hf O O O O Hf O Hf Hf O Hf O Hf O Hf O O Hf Hf O O O Hf O O O Hf B O B O O O O Lu O O Lu O O B O O B B B O", "tags": "01100111000100001100110111110001100100111000001010010110000111100011001111121122222111212221111211212221112211212222112211212122112221122211121211111111111111111111", "positions_angstrom": [[9.02, 7.674, 6.234], [0.888, 2.828, 16.31], [3.612, 7.554, 10.694], [6.569, 7.898, 8.844], [5.704, 0.952, 7.886], [5.024, 6.694, 13.011], [8.391, 3.705, 17.414], [2.351, 1.554, 10.159], [7.184, 9.766, 6.296], [5.627, 4.313, 5.668], [6.888, 3.154, 7.553], [8.939, 2.383, 11.985], [9.786, 10.264, 6.194], [10.114, 6.482, 6.572], [3.222, 9.884, 6.514], [6.782, 3.162, 5.925], [4.582, 2.782, 14.463], [4.213, 8.797, 14.99], [4.653, 4.762, 6.934], [9.652, 3.538, 6.209], [5.871, 6.321, 10.68], [1.061, 7.24, 10.926], [3.261, 10.345, 8.066], [5.598, 2.589, 9.956], [8.111, 5.202, 16.838], [2.208, 7.84, 9.94], [1.931, 9.446, 9.921], [3.866, 2.111, 15.756], [9.175, 4.836, 8.831], [6.327, 1.685, 5.434], [5.993, 0.391, 6.362], [6.977, 10.233, 10.025], [6.483, 10.187, 11.555], [0.166, 2.249, 6.067], [3.303, 5.57, 6.509], [10.18, 0.795, 13.891], [5.41, 5.811, 7.9], [2.508, 6.942, 6.926], [5.538, 8.912, 11.74], [5.327, 2.588, 11.569], [7.678, 8.89, 9.446], [2.224, 7.022, 8.519], [3.272, 8.268, 6.434], [9.987, 6.098, 8.164], [8.67, 9.215, 6.725], [1.891, 0.118, 5.893], [8.454, 8.144, 10.658], [4.352, 3.371, 7.77], [5.968, 1.112, 12.119], [10.084, 5.055, 5.762], [0.534, 0.724, 6.596], [9.69, 4.407, 10.339], [1.067, 7.062, 6.215], [1.856, 0.911, 12.738], [6.19, 3.718, 12.263], [8.748, 9.251, 8.346], [8.274, 3.358, 5.353], [9.363, 3.619, 7.792], [5.638, 2.512, 8.359], [3.614, 0.505, 15.567], [8.802, 8.564, 12.168], [0.939, 3.704, 17.659], [9.93, 3.6, 11.764], [4.597, 10.316, 5.794], [0.81, 0.624, 8.226], [6.348, 6.304, 9.1], [2.213, 2.117, 11.695], [4.934, 7.387, 11.578], [2.168, 0.381, 9.116], [7.698, 5.417, 9.095], [8.568, 5.133, 15.2], [1.039, 3.23, 11.796], [0.064, 7.539, 17.889], [1.462, 6.302, 18.894], [7.458, 8.803, 19.947], [1.972, 0.765, 23.214], [1.732, 9.847, 19.546], [5.68, 4.853, 14.833], [3.722, 7.164, 23.646], [3.721, 9.97, 23.587], [7.22, 9.972, 23.595], [7.223, 1.914, 23.645], [3.722, 4.721, 23.592], [6.934, 7.363, 15.077], [7.097, 3.702, 19.9], [4.958, 2.343, 16.949], [8.962, 4.768, 21.638], [3.219, 6.733, 16.153], [8.971, 7.489, 21.831], [8.971, 0.767, 23.217], [5.47, 10.016, 21.633], [1.976, 8.722, 17.913], [0.516, 7.863, 15.999], [5.614, 8.916, 19.216], [0.186, 8.623, 19.923], [1.972, 6.015, 23.219], [10.463, 3.601, 15.15], [0.421, 1.317, 16.588], [8.961, 10.016, 21.633], [9.498, 9.309, 17.696], [7.22, 4.723, 23.6], [5.471, 4.767, 21.638], [5.473, 0.766, 23.218], [3.695, 3.55, 20.03], [5.26, 4.721, 19.419], [3.648, 8.886, 19.88], [3.722, 1.912, 23.645], [0.223, 3.352, 22.119], [10.019, 10.176, 15.81], [1.902, 4.36, 19.271], [1.97, 4.763, 21.636], [9.116, 6.226, 17.602], [3.724, 8.601, 22.116], [1.973, 2.237, 21.827], [5.472, 7.488, 21.833], [1.969, 10.012, 21.632], [2.232, 8.121, 14.977], [8.86, 3.1, 19.203], [0.22, 9.971, 23.584], [0.223, 7.164, 23.645], [6.543, 5.569, 17.197], [0.329, 0.695, 19.508], [0.222, 8.6, 22.115], [10.372, 8.635, 12.431], [7.222, 3.357, 22.122], [9.065, 10.151, 19.489], [7.223, 7.165, 23.647], [3.723, 3.352, 22.118], [0.161, 3.545, 20.039], [5.29, 6.695, 15.872], [0.224, 1.912, 23.644], [8.971, 6.018, 23.222], [5.474, 2.239, 21.833], [3.631, 5.051, 18.138], [3.336, 7.069, 18.264], [5.473, 6.016, 23.223], [8.972, 2.24, 21.831], [0.221, 4.722, 23.59], [8.203, 1.295, 18.738], [6.673, 1.216, 16.825], [5.926, 0.01, 18.231], [1.972, 7.486, 21.829], [8.378, 0.819, 15.811], [7.222, 8.606, 22.119], [0.917, 7.733, 12.197], [6.906, 2.756, 14.936], [5.743, 3.457, 14.744], [5.097, 7.955, 17.482], [3.734, 2.653, 11.893], [1.346, 9.936, 14.573], [2.421, 2.807, 15.789], [8.103, 1.422, 13.665], [8.107, 7.4, 13.092], [8.792, 8.873, 14.804], [6.79, 5.5, 13.119], [9.534, 4.588, 13.124], [5.911, 10.463, 15.439], [7.967, 7.927, 14.437], [7.895, 9.952, 12.445], [4.944, 6.629, 19.565], [0.966, 0.418, 13.661], [4.61, 10.073, 15.332], [9.577, 4.424, 14.524], [1.77, 7.43, 13.2]]}, "structure_after_r2SCAN": {"cell_angstrom": [10.5, 10.5, 29.0], "elements": "O Si O O O O O O O O O O O Si Si Si O O Si Si O O O O Si Si O Si Si O Si O Si O O O O Si O Si Si O O O Si O O O O O Si O O O O O O O Si O Si O Si O O Si Si Si Si O O O Hf O O Hf Hf O O O O O O O O O O O O Hf O O O Hf O Hf O O O O O O Hf O Hf O O Hf Hf Hf O O Hf O O O Hf Hf O O O O Hf O Hf Hf O Hf O Hf O Hf O O Hf Hf O O O Hf O O O Hf B O B O O O O Lu O O Lu O O B O O B B B O", "tags": "01100111000100001100110111110001100100111000001010010110000111100011001111121122222111212221111211212221112211212222112211212122112221122211121211111111111111111111", "positions_angstrom": [[9.02, 7.674, 6.234], [0.853, 2.921, 16.089], [3.605, 7.471, 10.717], [6.569, 7.898, 8.844], [5.704, 0.952, 7.886], [5.171, 6.856, 13.058], [8.333, 3.48, 17.063], [2.359, 1.579, 10.123], [7.184, 9.766, 6.296], [5.627, 4.313, 5.668], [6.888, 3.154, 7.553], [8.912, 2.428, 11.868], [9.786, 10.264, 6.194], [10.114, 6.482, 6.572], [3.222, 9.884, 6.514], [6.782, 3.162, 5.925], [4.548, 2.926, 14.382], [4.244, 8.889, 14.786], [4.653, 4.762, 6.934], [9.652, 3.538, 6.209], [5.891, 6.326, 10.698], [1.04, 7.241, 10.878], [3.261, 10.345, 8.066], [5.583, 2.592, 9.937], [8.006, 5.033, 16.646], [2.22, 7.829, 9.943], [1.984, 9.448, 9.936], [3.872, 2.199, 15.658], [9.175, 4.836, 8.831], [6.327, 1.685, 5.434], [5.993, 0.391, 6.362], [6.964, 10.27, 9.96], [6.446, 10.222, 11.477], [0.166, 2.249, 6.067], [3.303, 5.57, 6.509], [10.173, 0.845, 13.723], [5.41, 5.811, 7.9], [2.508, 6.942, 6.926], [5.467, 8.976, 11.622], [5.294, 2.604, 11.533], [7.679, 8.9, 9.455], [2.224, 7.022, 8.519], [3.272, 8.268, 6.434], [9.987, 6.098, 8.164], [8.67, 9.215, 6.725], [1.891, 0.118, 5.893], [8.417, 8.203, 10.702], [4.352, 3.371, 7.77], [5.903, 1.128, 12.062], [10.084, 5.055, 5.762], [0.534, 0.724, 6.596], [9.744, 4.434, 10.29], [1.067, 7.062, 6.215], [1.886, 0.917, 12.678], [6.196, 3.726, 12.174], [8.748, 9.251, 8.346], [8.274, 3.358, 5.353], [9.363, 3.619, 7.792], [5.638, 2.512, 8.359], [3.64, 0.586, 15.475], [8.812, 8.651, 12.228], [0.799, 3.915, 17.333], [9.945, 3.608, 11.68], [4.597, 10.316, 5.794], [0.81, 0.624, 8.226], [6.348, 6.304, 9.1], [2.213, 2.134, 11.656], [4.956, 7.423, 11.57], [2.168, 0.381, 9.116], [7.698, 5.417, 9.095], [8.538, 5.109, 15.013], [1.04, 3.243, 11.761], [0.012, 7.282, 17.548], [1.501, 6.266, 18.591], [7.45, 8.634, 19.508], [1.976, 0.554, 22.773], [1.728, 9.684, 19.088], [5.737, 4.969, 14.597], [3.725, 6.953, 23.204], [3.725, 9.76, 23.145], [7.224, 9.762, 23.153], [7.227, 1.703, 23.203], [3.726, 4.51, 23.15], [7.169, 7.46, 15.199], [7.102, 3.479, 19.493], [4.969, 2.442, 16.854], [8.966, 4.557, 21.197], [3.268, 6.66, 15.771], [8.974, 7.278, 21.389], [8.975, 0.556, 22.775], [5.474, 9.805, 21.191], [1.976, 8.657, 17.333], [0.459, 7.378, 15.666], [5.591, 8.84, 18.837], [0.193, 8.446, 19.486], [1.976, 5.805, 22.777], [10.481, 3.614, 14.851], [0.345, 1.441, 16.441], [8.964, 9.806, 21.191], [9.499, 9.118, 17.296], [7.223, 4.513, 23.158], [5.474, 4.557, 21.196], [5.477, 0.555, 22.777], [3.691, 3.364, 19.589], [5.28, 4.542, 18.893], [3.604, 8.689, 19.442], [3.725, 1.701, 23.203], [0.226, 3.141, 21.677], [9.975, 10.299, 15.665], [1.929, 4.294, 18.965], [1.973, 4.552, 21.195], [9.016, 6.004, 17.475], [3.727, 8.391, 21.674], [1.976, 2.026, 21.385], [5.476, 7.278, 21.392], [1.973, 9.801, 21.19], [2.133, 8.149, 14.963], [8.906, 2.952, 18.858], [0.223, 9.76, 23.143], [0.226, 6.953, 23.203], [6.46, 5.306, 17.029], [0.312, 0.502, 19.126], [0.226, 8.39, 21.673], [10.4, 8.751, 12.293], [7.226, 3.146, 21.68], [9.055, 9.961, 19.103], [7.227, 6.954, 23.205], [3.726, 3.142, 21.677], [0.227, 3.312, 19.636], [5.231, 6.973, 15.285], [0.227, 1.702, 23.202], [8.974, 5.807, 22.78], [5.478, 2.028, 21.391], [3.551, 4.917, 17.734], [3.382, 6.906, 17.866], [5.477, 5.806, 22.781], [8.976, 2.03, 21.389], [0.224, 4.511, 23.148], [8.225, 1.139, 18.395], [6.705, 1.296, 16.669], [5.899, -0.02, 17.927], [1.976, 7.275, 21.387], [8.338, 0.874, 15.61], [7.225, 8.395, 21.677], [0.924, 7.828, 12.118], [6.879, 2.855, 14.735], [5.731, 3.58, 14.585], [5.107, 7.9, 17.112], [3.714, 2.716, 11.854], [1.307, 9.987, 14.527], [2.403, 2.827, 15.67], [8.043, 1.449, 13.53], [8.119, 7.383, 13.039], [8.909, 8.979, 14.439], [7.008, 5.438, 12.959], [9.483, 4.666, 12.946], [5.928, 10.604, 15.175], [8.074, 7.956, 14.37], [7.825, 10.006, 12.385], [4.926, 6.439, 19.14], [0.955, 0.442, 13.567], [4.634, 10.178, 15.138], [9.566, 4.458, 14.341], [1.796, 7.582, 13.109]]}, "run_times": ["melt and quench of 2 cells with the learned potential PET-MAD, 64 runs (164 atoms): 1,990 to 3,538 s each on 4 vCPUs (AMD EPYC, Intel Xeon).", "r²SCAN relaxation, 128 runs (164 atoms): 103 to 1,039 s each on 16 vCPUs (AMD EPYC, Intel Xeon).", "HSE06 single point, 4 runs (164 atoms): 439 to 869 s each on 16 vCPUs (AMD EPYC, Intel Xeon)."]}